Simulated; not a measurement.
{"formula": "Sr2AgGa2", "space_group": "C2/m", "property": "relaxed structure and formation energy", "method": {"name": "r²SCAN", "program": "dft", "known_error": "On alloys and other crystals with few anions or none in our tests, it missed measured formation enthalpies by 0.05 eV per atom and volumes by 1.5% on average. Its competing phases and elements may have used any of our builds. Put on one zero, their energies agreed within 0.13 meV per atom in nine of ten, but about one magnetic run in fifty ended in another state."}, "notes": ["A learned potential took the relaxation's first steps, and DFT finished it. No distortion of lower symmetry was looked for, except any that an order of spins or orbitals brings, so the crystal may be unstable against one.", "The hull is built from a list of measured and predicted phases of these elements, in the same method. Most of those were relaxed by a learned potential and then loosely by DFT, which in a few left the potential's cell as it was.", "In our tests the cohesive energies of 22 transition metals missed by 0.4 eV per atom on average, and a compound carries its elements' errors in proportion.", "The states at the Fermi level are averaged over about 0.1 eV.", "A label such as Sr1 counts that element's sites, in the structure's order.", "The formation energy is relative to fcc Sr (ferromagnetic in r²SCAN, unlike the real metal; the moments lower that metal by about 8 meV per Sr atom), fcc Ag and α-Ga.", "Our list of phases has no other structure of this formula, so none was compared."], "values": {"formation_energy_eV_per_atom": -0.42, "energy_above_hull_meV_per_atom": 57, "cohesive_energy_eV_per_atom": 2.85, "band_gap_eV": 0.0, "states_at_fermi_level_per_eV_per_atom": 0.45, "unenhanced_sommerfeld_coefficient_mJ_per_K2_per_mol_of_atoms": 1.07, "density_g_per_cm3": 5.11, "volume_Å3_per_atom": 27.46, "magnetic_order": "none", "dimensions_of_bonding": 3, "is_polar": false, "nearest_neighbours_Å": {"Ga–Ga": 2.5, "Ag–Ga": 2.74, "Sr–Ga": 3.28, "Sr–Ag": 3.29}, "neighbours": {"Sr1": "6 Ga at 3.28 to 3.42 Å, 2 Ag at 3.47 Å and 6 Sr (2 at 3.96, 2 at 4.08 and 2 at 4.11 Å)", "Sr2": "4 Ag (2 at 3.29, 1 at 3.32 and 1 at 3.37 Å), 7 Ga at 3.33 to 3.54 Å and 3 Sr (1 at 3.96 and 2 at 4.08 Å)", "Ag": "4 Ga (2 at 2.74, 1 at 2.75 and 1 at 3.45 Å) and 6 Sr at 3.29 to 3.47 Å", "Ga1": "1 Ga at 2.51 Å, 3 Ag (2 at 2.74 and 1 at 3.45 Å) and 6 Sr at 3.30 to 3.52 Å", "Ga2": "1 Ga at 2.50 Å, 1 Ag at 2.75 Å (Ga–Ga–Ag 121°) and 7 Sr at 3.28 to 3.54 Å"}, "lowest_mixture_of_other_formulas": [{"formula": "SrGa2", "space_group": "P6/mmm", "share_of_atoms": 0.6, "formation_energy_eV_per_atom": -0.602, "structure_is_from": "the Materials Project"}, {"formula": "SrAg", "space_group": "Pnma", "share_of_atoms": 0.4, "formation_energy_eV_per_atom": -0.289, "structure_is_from": "the Materials Project"}], "energy_above_that_mixture_meV_per_atom": 57}, "structure": {"cell": {"a": 11.14, "b": 4.785, "c": 11.558, "beta": 116.94}, "sites": [["Sr", "4i", 0.0897, 0, 0.3862], ["Sr", "4i", 0.3044, 0, 0.8392], ["Ag", "4i", 0.3976, 0, 0.1599], ["Ga", "4i", 0.0632, 0, 0.9337], ["Ga", "4i", 0.3933, 0, 0.3959]], "relaxed_in": "r²SCAN", "before_relaxation": {"source": "a calculated one from the Alexandria database", "space_group": "C2/m", "cell": {"a": 11.135, "b": 4.84, "c": 11.643, "beta": 117.81}, "sites": [["Sr", "4i", 0.0871, 0, 0.386], ["Sr", "4i", 0.3099, 0, 0.8347], ["Ag", "4i", 0.3855, 0, 0.1535], ["Ga", "4i", 0.0716, 0, 0.9382], ["Ga", "4i", 0.3886, 0, 0.3933]]}}, "notes_on_the_results": {"notes": ["No moments survive from a start with parallel spins."]}, "run_times": {"relaxation_and_ground_state": ["The learned potential PET-MAD, first guess at the structure, which DFT may not use (10 atoms): 11 s on 4 vCPUs (Intel Xeon).", "r²SCAN single point, 2 runs (10 atoms): 23 s (128 k-points, light settings) and 36 s (40 k-points, spin-polarised) on 4 vCPUs (Intel Xeon).", "r²SCAN single point, 2 runs (10 atoms): 23 s (450 k-points) and 26 s (128 k-points, spin-polarised, light settings) on 16 vCPUs (Intel Xeon).", "r²SCAN relaxation (10 atoms, 192 k-points, 7 steps): 32 s on 16 vCPUs (Intel Xeon).", "r²SCAN single point with band energies (10 atoms, 192 k-points, bands at 254 k-points): 16 s on 16 vCPUs (AMD EPYC).", "Together these used 31 vCPU-minutes."]}}